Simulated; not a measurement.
{"formula": "ScFe2Ge2", "space_group": "I4/mmm", "property": "plasma frequency and Fermi velocity", "method": {"name": "r²SCAN", "program": "The DFT code and BoltzTraP2 26.3.1", "known_error": "In our tests on 28 metals, its plasma frequencies missed the measured ones by 13% in the median and were mostly too high, most of all in the magnets Fe and FeSn, at 1.7 and 2.6 times the measured."}, "notes": ["BoltzTraP2 interpolated the bands from 556 irreducible k-points. The sums over the Fermi surface are at 300 K, without spin–orbit coupling. The plasma frequency is Drude's, unscreened. All electrons are taken to have one mean free path λ, which isn't calculated. Correlations that make electrons heavier are left out.", "These are the figures of the magnetic order that is given, and can change much with that order.", "The remaining notes are on the crystal's structure and ground state.", "r²SCAN puts the magnetic metals Cr, Fe and Co too low in energy beside many of their compounds, so one that has been made can seem unstable, most of all where that element is among its competing phases.", "r²SCAN can give a metal moments that are too large, or that the real one lacks, and can choose the wrong order."], "values": {"plasma_frequency_eV": 3.74, "rms_fermi_velocity_1e5_m_per_s": 4.64, "resistivity_times_mean_free_path_1e-16_ohm_m2": 18.2, "lowest_plasma_frequency_eV": 3.68, "highest_plasma_frequency_eV": 3.86, "resistivity_times_mean_free_path_along_best_axis_1e-16_ohm_m2": 18.1, "resistivity_times_mean_free_path_along_worst_axis_1e-16_ohm_m2": 18.5, "spin_polarisation_of_current_percent": 51}, "structure": {"cell": {"a": 3.767, "c": 10.938}, "sites": [["Sc", "2a", 0, 0, 0], ["Fe", "4d", 0, 0.5, 0.25], ["Ge", "4e", 0, 0, 0.3905]], "relaxed_in": "r²SCAN", "starting_structure": "a calculated one from the Alexandria database"}, "ground_state": {"method": "r²SCAN", "program": "dft", "energy_above_hull_meV_per_atom": 20, "magnetic_order": "ferromagnetic"}, "notes_on_the_results": {"notes": ["The plasma frequency is 3.68 eV in the ab plane and 3.86 along c, with a root mean square of 3.74.", "The resistivity times λ is 18.1 × 10⁻¹⁶ Ω m² in the ab plane and 18.5 along c, with a harmonic mean of 18.2.", "The mean plasma frequency is 3.25 eV for the majority spin and 1.86 eV for the minority spin, which add in squares. In these sums the two spins have 0.17 and 0.21 states per eV and atom, with root-mean-square velocities of 6.03 and 3.10 × 10⁵ m/s. With one relaxation time, the current's spin polarisation is 51%, in favour of the majority spin."]}, "run_times": {"this_property": ["r²SCAN single point with band energies (5 atoms, 1,568 k-points, bands at 89 k-points, spin-polarised): 26 s on 4 vCPUs (AMD EPYC).", "r²SCAN single point with band energies, 4 runs (5 atoms, 1,568 k-points, spin-polarised): from 12 s (bands at 244 k-points) to 19 s (bands at 320 k-points) on 16 vCPUs (AMD EPYC), summing to 62 s.", "BoltzTraP2, band interpolation and Boltzmann transport, 3 runs (5 atoms, 7 bands): from 9 s (244 irreducible k-points) to 15 s (556 irreducible k-points) on 4 vCPUs (AMD EPYC), summing to 34 s.", "Together these used 21 vCPU-minutes."]}}